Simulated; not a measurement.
{"formula": "LiLuIn2F6", "space_group": "Fm-3m", "property": "effective masses", "method": {"name": "r²SCAN without spin–orbit coupling or phonons, as the bare bands' conductivity masses, averaged over each edge's carriers at 300 K", "program": "The DFT code and BoltzTraP2 26.3.1", "known_error": "In our tests against HSE06 with spin–orbit coupling, r²SCAN's mean masses were 8% off for the electrons of 12 semiconductors and 13% off for the holes of nine, which were mostly too light."}, "notes": ["The distance to the next band is the least at one k-point, among the states within 0.1 eV of the edge.", "Spin–orbit coupling on its heavy atoms can change the masses markedly.", "r²SCAN puts lutetium's filled 4f level too high, so it may form the valence top here or mix into it, where a real crystal's doesn't.", "The remaining notes are on the crystal's structure and ground state.", "The gap of a halide in r²SCAN is typically 25 to 35% too narrow, by our tests."], "values": {"electron_mass_mₑ": 0.45, "electron_density_of_states_mass_mₑ": 1.1, "effective_density_of_conduction_states_at_300_K_per_cm3": 2.8e+19, "conduction_bottom_at": "X", "distance_to_the_next_conduction_band_eV": 1.12, "hole_mass_mₑ": 1.8, "hole_density_of_states_mass_mₑ": 4.3, "effective_density_of_valence_states_at_300_K_per_cm3": 2.2e+20, "valence_top_at": "X", "distance_to_the_next_valence_band_eV": 0.05}, "structure": {"cell": {"a": 8.451}, "sites": [["Li", "4a", 0, 0, 0], ["Lu", "4b", 0.5, 0.5, 0.5], ["In", "8c", 0.25, 0.25, 0.25], ["F", "24e", 0.2472, 0, 0]], "relaxed_in": "r²SCAN", "starting_structure": "a calculated one from the Open Quantum Materials Database"}, "ground_state": {"method": "r²SCAN", "program": "dft", "energy_above_hull_meV_per_atom": 144, "magnetic_order": "none"}, "run_times": {"this_property": ["r²SCAN single point with band energies, 3 runs (10 atoms, 4×4×4 k-mesh): from 5 s (bands at 20 k-points) to 10 s (bands at 150 k-points) on 4 vCPUs (Intel Xeon), summing to 25 s.", "r²SCAN single point with band energies, 3 runs (10 atoms, 4×4×4 k-mesh): from 11 s to 15 s (both of those: bands at 320 k-points) on 16 vCPUs (Intel Xeon), summing to 39 s.", "BoltzTraP2, band interpolation and Boltzmann transport (10 atoms, 3 bands, 446 irreducible k-points): 19 s on 4 vCPUs (AMD EPYC).", "Together these used 13 vCPU-minutes."]}}